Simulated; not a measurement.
{"formula": "BaGaSn", "space_group": "P6_3/mmc", "property": "core-level shift in X-ray photoemission", "of": {"line": "Sn 3d", "reference": "white tin, in space group 141"}, "method": {"name": "r²SCAN without spin–orbit coupling, with a core electron lifted to the Fermi level on one atom in a supercell of 108 atoms, and the valence electrons relaxed (ΔSCF). Our own script subtracts the reference crystal's result", "program": "VASP 6.6.1", "known_error": "In our tests on 43 lines of metals it missed the measured shifts by 0.3 eV on average, and Pd's and Pt's in intermetallics were about 0.6 too high."}, "notes": ["A positive shift is a higher binding energy than the reference's. The initial-state part is from the level's depth in the ground state, and the screening part is positive where the hole is screened less well than in the reference. Satellites, vibrations and surfaces are left out.", "The level's depth is from the crystal's own cell, and the screening part from two runs of the supercell with the same settings, with the hole and without. There the hole's atom is a species of its own, and the others may have softer PAW files.", "The reference was calculated at its measured structure."], "caution": "The crystal's structure or ground state is in some doubt; see the notes after the results.", "structure": {"cell": {"a": 4.619, "c": 20.735}, "sites": [["Ba", "2a", 0, 0, 0], ["Ba", "2b", 0, 0, 0.25], ["Ga", "4f", "1/3", "2/3", 0.1475], ["Sn", "4f", "1/3", "2/3", 0.6161]], "relaxed_in": "r²SCAN", "starting_structure": "a calculated one from the Alexandria database"}, "values": {"binding_energy_from_the_fermi_level_eV": 484.71, "binding_energy_shift_eV": -0.19, "initial_state_part_eV": -0.32, "screening_part_eV": 0.13, "counted_from": "the Fermi level", "reference_counted_from": "the Fermi level"}, "ground_state": {"method": "r²SCAN", "program": "our DFT code", "energy_above_hull_meV_per_atom": 0, "magnetic_order": "none"}, "notes_on_the_results": {"notes": ["The remaining notes are on the crystal's structure and ground state.", "Learned potentials relaxed some other structures of this formula and put them higher, and DFT didn't calculate them, so one may still be lower."]}, "run_times": {"this_property": ["VASP, r²SCAN ground state with its core levels, 2 runs: 51 s (2 atoms, 4,320 k-points) and 14 min (12 atoms, 363 k-points) on 16 vCPUs (AMD EPYC).", "VASP, r²SCAN ΔSCF core-level binding energy from a ground state and a core-hole run, 2 runs: 2.8 min (32 atoms, 3×3×3 k-mesh) and 38 min (108 atoms, 18 k-points) on 16 vCPUs.", "Together these used 15 vCPU-hours.", "Its runs, timed or not, include those on its reference."]}}